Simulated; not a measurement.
{"film": "amorphous In–Ga–Zn oxide (In:Ga:Zn = 2:1:2)", "defect": "one H in an oxygen vacancy", "method": "Plane-wave PAW DFT in VASP 6.6.1, with the potentials In_d, Ga_d_GW, Zn, O and H, at 450 eV, in a periodic amorphous cell of about 72 metal atoms, made self-consistent at the one k-point (¼, ¼, ¼). Each run begins with a rough one in PBEsol, which in a charged cell gives a BRMIX warning, as it starts from neutral atoms. Every run is a single point at a structure that r²SCAN relaxed in our DFT code, in a cell that a learned potential had quenched. A defect's structure is a minimum from a search about one site. It needn't be the lowest there, nor its charge the stable one. The cell has one defect for about 100 O, and a uniform background cancels any charge. Its O are matched to the perfect film's by the least movement, which also names any vacant site, and a distance from the defect is from the nearest of that site and its H. r²SCAN and LAK are meta-GGAs, and HSE06 is a screened hybrid. A quadrupole coupling, as NMR sees it, is C_Q = eQV_zz/h, where V_zz is the largest principal value in size of the electric field gradient at the nucleus, with the atoms at rest and no spin. η is that tensor's asymmetry, from 0 to 1, and near 1 the sign of C_Q means little. Q is 2.85783 for ²H, −25.58 for ¹⁷O, 772 for ¹¹⁵In, 107 for ⁷¹Ga and 122 for ⁶⁷Zn, in mb (Pyykkö, Mol. Phys. 116, 1328, 2018), the last good to 8%. The cores are frozen, so their polarisation is left out. The atoms described are any H, any hydroxyl's O, the nearest metal to any H on metal and, where electrons are trapped, the nearby metal or pair of metals whose spheres gain most s electrons in r²SCAN. Beside an H, those must also match the metals that hold the electrons in our DFT code. If that leaves no O or no metal, the most changed one is added, which is that within 4 Å whose 1s level the defect moves most, up or down. In, Ga and Zn count as bonded to O within 2.65, 2.35 and 2.5 Å, and to H within 2.45, 2.2 and 2.25, and H to O within 1.3.", "film's_making": "The film is modelled by 7 cubic, periodic and stoichiometric cells of 161 atoms, with no surface and no hydrogen of their own. A learned potential cooled each from a melt, at 10 K/ps from 1,900 to 700 K, at no pressure. 1 more of this film's cells was dropped for beginning to crystallise. r²SCAN relaxed the cells to zero pressure, though a cube keeps a shear stress of about 1 GPa, and aged them: it put a vacancy (neutral, and +2) or a proton at each O, or a hydride beside each metal atom, relaxed, undid that and relaxed again, and kept any form that was over 0.04 eV lower with no O–O or metal–metal bond. A wider search can still find lower ones. A sputtered or ALD film isn't made so, and its structure may differ.", "known_errors": "Against PySCF's r²SCAN with all electrons in 11 small molecules, the gradients at In, Ga and Zn were on average 10 to 12% too small with the usual potentials, and 2 to 4% with semicore ones, which free the next s and p shells. With either they were about 4% too small at O, and 3% too large at H. In four cells of amorphous InGaZnO₄, semicore potentials raised In's by 10%, Ga's by 9% and Zn's by 4%. No value here is corrected for that. In five defects' cells with the usual potentials, a cutoff of 600 eV or four k-points moved an element's in r²SCAN by under 1% on average. No larger cell was tried, and no second code has repeated a film.", "lab_check": "Against seven measured couplings of Zn, Ga and O in crystalline oxides and hydroxides, r²SCAN's median miss was 20%, which misses our bar of 15%, LAK's 20% and HSE06's 18%. r²SCAN's were 20 to 26% too small at three Ga, 43% at the one Zn, and up to 17% too large at three O. With semicore potentials, which we tried afterwards, its median miss was 18%. We found none at In or H, or in a film.", "series": "Quadrupole couplings: single H atoms in oxygen vacancies in amorphous In–Ga–Zn oxide (In:Ga:Zn = 2:1:2)", "cell": {"name": "cell 2, site 106", "atoms_with_no_defect": "In28 Ga14 Zn28 O91", "side_Å": 12.71, "film's_density_g/cm³": 6.03}, "charge": "−1", "hydrogen_is": "H on metal", "metals_about_the_vacant_site_in_the_perfect_film": "Ga2Zn", "atoms_within_4_Å_of_the_defect_or_described_below,_by_their_numbers_in_this_cell,_xyz_in_Å": "the vacant site: 0.09 0.00 -0.22; H 160: 0.00 0.00 0.00; Ga 38: 0.06 1.17 1.20; Zn 47: -1.07 -1.27 -0.53; Ga 30: 2.60 -0.47 -0.42; O 101: -1.61 1.90 0.88; O 114: 1.81 -1.89 0.53; O 152: 0.91 0.27 2.60; O 91: -2.27 -0.13 -1.71; Zn 62: 0.52 -1.74 2.12; O 115: 0.10 -2.34 -1.77; O 134: -1.50 -1.37 1.95; O 143: 2.15 0.01 -2.20; O 78: -0.20 2.52 -1.66; O 126: 1.13 2.69 1.11; In 10: -2.29 1.94 -1.12; In 12: 0.92 1.47 -3.09; In 25: 3.08 2.00 0.18; O 116: -2.46 -2.79 -0.56; Zn 48: 0.67 3.75 -0.53; In 20: 1.08 -3.72 -0.39; Zn 58: -1.69 -0.54 -3.62; O 147: -0.09 -3.66 1.38; O 73: 0.15 -0.23 -4.16", "about_this_form": ["A wider search in r²SCAN has since found a lower form at this site and charge.", "In r²SCAN this form's highest filled level lies over the conduction edge or within 0.3 eV of it, so in a larger cell the band may take its electrons.", "Its H is bonded as at charge +1, and metals nearby trap the two further electrons. Except in Ga-rich films with no In, such forms nearly always lie over their site's form at +1 in HSE06, even with the Fermi level at the conduction edge.", "The film doesn't go back once this defect is undone, so its changes include a lasting rearrangement."], "nuclei": [{"nucleus": "²H of atom 160", "is": "an H on metal", "neighbours_(and_how_many_O_each_metal_has)": "Ga at 1.67 Å (3 O), Zn at 1.75 Å (3 O); nearest O at 2.64 and 2.67 Å", "C_Q_MHz": {"r²SCAN": 0.071, "LAK": 0.073, "HSE06": 0.074}, "η": {"r²SCAN": 0.18, "LAK": 0.18, "HSE06": 0.18}}, {"nucleus": "¹⁷O of atom 143", "is": "the most changed O within 4 Å", "neighbours_(and_how_many_O_each_metal_has)": "Ga at 1.84 Å (4 O), Ga at 1.90 Å (3 O), In at 2.10 Å (5 O)", "from_the_defect_Å": 2.87, "in_the_perfect_film": "Ga at 1.85 Å (4 O), Zn at 2.02 Å (4 O), Ga at 2.13 Å (5 O), In at 2.25 Å (5 O)", "moved_from_there_Å": 0.25, "in_the_perfect_film_in_r²SCAN": {"C_Q_MHz": 3.02, "η": 0.61}, "C_Q_MHz": {"r²SCAN": 6.3, "LAK": 5.95, "HSE06": 6.51}, "η": {"r²SCAN": 0.36, "LAK": 0.35, "HSE06": 0.36}}, {"nucleus": "⁷¹Ga of atom 38", "is": "the nearest metal to an H on metal", "neighbours": "O at 1.85, 1.86 and 1.87 Å; H at 1.67 Å; nearest metal Zn at 3.08 Å", "from_the_defect_Å": 1.67, "in_the_perfect_film": "O at 1.83, 1.85, 1.87 and 1.88 Å; nearest metal Zn at 3.07 Å", "moved_from_there_Å": 0.2, "in_the_perfect_film_in_r²SCAN": {"C_Q_MHz": 22.1, "η": 0.03}, "C_Q_MHz": {"r²SCAN": 25.9, "LAK": 26.0, "HSE06": 26.8}, "η": {"r²SCAN": 0.58, "LAK": 0.57, "HSE06": 0.6}}, {"nucleus": "¹¹⁵In of atom 25", "is": "a metal with a share of the trapped electrons", "neighbours": "O at 2.09, 2.16, 2.26 and 2.30 Å; nearest metal Ga at 2.59 Å", "from_the_defect_Å": 3.62, "in_the_perfect_film": "O at 2.10, 2.13, 2.15, 2.22 and 2.28 Å; nearest metal Zn at 3.02 Å", "moved_from_there_Å": 1.51, "s_electrons_gained_in_r²SCAN": 0.15, "in_the_perfect_film_in_r²SCAN": {"C_Q_MHz": -175, "η": 0.74}, "C_Q_MHz": {"r²SCAN": 188, "LAK": 195, "HSE06": 202}, "η": {"r²SCAN": 0.35, "LAK": 0.48, "HSE06": 0.43}}, {"nucleus": "⁷¹Ga of atom 30", "is": "a metal with a share of the trapped electrons", "neighbours": "O at 1.88, 1.90 and 1.92 Å; nearest metal In at 2.59 Å", "from_the_defect_Å": 2.57, "in_the_perfect_film": "O at 1.82, 1.84, 1.85 and 1.86 Å; nearest metal In at 3.01 Å", "moved_from_there_Å": 1.57, "s_electrons_gained_in_r²SCAN": 0.1, "in_the_perfect_film_in_r²SCAN": {"C_Q_MHz": 12.0, "η": 0.59}, "C_Q_MHz": {"r²SCAN": -19.5, "LAK": -20.5, "HSE06": -20.5}, "η": {"r²SCAN": 0.48, "LAK": 0.53, "HSE06": 0.47}}], "other_atoms_within_4_Å": {"columns": "the atom (and its neighbours), its distance from the defect in Å, C_Q in MHz in the perfect film in r²SCAN, the same here in r²SCAN, LAK and HSE06, and η here in r²SCAN", "rows": ["Zn 47 (3 O and 1 H, was 4 O) 1.75 35.1 13.6 14.0 13.8 0.34", "O 101 (InGaZn) 2.64 4.69 4.92 4.53 5.11 0.48", "O 114 (In2GaZn) 2.67 -2.41 2.53 2.45 2.52 0.85", "O 152 (Ga2Zn) 2.77 4.40 4.73 4.49 4.92 0.83", "O 91 (In2Zn2) 2.79 3.42 -1.93 -1.75 -2.16 0.18", "Zn 62 (5 O) 2.79 -17.9 7.4 7.6 7.3 0.40", "O 115 (In2Zn2, was In2GaZn) 2.80 3.58 1.89 1.79 1.85 0.37", "O 134 (In2Zn, was In2Zn2) 2.82 -3.10 -3.54 -3.25 -3.76 0.91", "O 78 (In3Zn) 2.92 3.42 4.20 4.04 4.28 0.32", "O 126 (In2GaZn, was InGaZn) 3.12 -3.37 -2.67 -2.56 -2.79 0.81", "In 10 (5 O, was 6 O) 3.20 -270 205 202 215 0.76", "In 12 (5 O) 3.33 -179 -198 -196 -209 0.89", "O 116 (In4Zn) 3.76 1.34 1.54 1.42 1.59 0.65", "Zn 48 (4 O) 3.81 -22.2 -30.9 -31.2 -32.5 0.61", "In 20 (6 O) 3.85 -202 -141 -140 -149 0.25", "Zn 58 (4 O) 3.87 15.1 15.1 15.4 15.4 0.54", "O 147 (In2Zn2) 3.92 -1.90 2.32 2.13 2.47 0.75", "O 73 (InGaZn2) 3.95 3.51 3.74 3.59 3.86 0.30"]}, "run_times": ["r²SCAN ground state, with core levels and field gradients, in VASP, 2 runs (161 atoms): 639 to 845 s each on 16 vCPUs (AMD EPYC, Intel Xeon).", "LAK ground state, with core levels and field gradients, in VASP (161 atoms): 753 s on 16 vCPUs (AMD EPYC).", "HSE06 ground state, with core levels and field gradients, in VASP (161 atoms): 3,206 s on 16 vCPUs (AMD EPYC)."]}